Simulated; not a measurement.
{"formula": "ZrTaAl4", "space_group": "F-43m", "property": "electric field gradients and quadrupole couplings", "method": {"name": "r²SCAN", "program": "dft", "known_error": "In our tests on 74 crystals, 83 quadrupole couplings of various elements lay typically 10% from the measured ones, and within 25% four times in five, though small ones can be far off."}, "notes": ["The gradients are for atoms at rest. Vzz is the tensor's principal value of largest size. A coupling is the size of eQVzz/h, for the isotope's tabulated quadrupole moment Q (Stone, IAEA, INDC(NDS)-0833, 2021).", "Spin–orbit coupling is left out, which can move the gradients at and beside Ta. In our tests it moved some heavy elements' by next to nothing, and Bi's in Bi₂Se₃ by over half."], "structure": {"cell": {"a": 7.345}, "sites": [["Zr", "4a", 0, 0, 0], ["Ta", "4c", 0.25, 0.25, 0.25], ["Al", "16e", 0.6249, 0.6249, 0.6249]], "relaxed_in": "r²SCAN", "starting_structure": "a calculated one from the Alexandria database"}, "values": {"sites": {"Zr": {"Vzz_1e21_V_per_m2": 0.0}, "Ta": {"Vzz_1e21_V_per_m2": 0.0}, "Al": {"Vzz_1e21_V_per_m2": 0.28, "asymmetry": 0.0, "Vzz_axis": "along ⟨111⟩", "isotope": "27Al", "quadrupole_coupling_size_MHz": 0.977, "highest_NQR_line_MHz": 0.293}}}, "ground_state": {"method": "r²SCAN", "program": "dft", "energy_above_hull_meV_per_atom": 69, "magnetic_order": "none"}, "notes_on_the_results": {"notes": ["Among the atoms of Al, Vzz lies along 4 different directions.", "By Löwdin's projections, Al's p orbital along the axis of Vzz holds 0.70 electrons, and the two across it 0.83 each on average. These counts move charge from anions to cations, so they compare only between sites with like neighbours, and to about 0.03 electron. In our tests an imbalance of under 0.2 electron followed the gradient poorly."]}, "run_times": {"this_property": ["r²SCAN single point with electric field gradients, 2 runs (6 atoms): 7 s (12×12×12 k-mesh) and 12 s (16×16×16 k-mesh) on 4 vCPUs (AMD EPYC).", "r²SCAN single point (6 atoms, 1,024 k-points): 6 s on 4 vCPUs (AMD EPYC).", "Together these used 1.7 vCPU-minutes."]}}